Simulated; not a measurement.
{"formula": "TaZn5", "space_group": "Cmmm", "property": "electric field gradients and quadrupole couplings", "method": {"name": "r²SCAN", "program": "dft", "known_error": "In our tests on 74 crystals, 83 quadrupole couplings of various elements lay typically 10% from the measured ones, and within 25% four times in five, though small ones can be far off."}, "notes": ["The gradients are for atoms at rest. Vzz is the tensor's principal value of largest size. A coupling is the size of eQVzz/h, for the isotope's tabulated quadrupole moment Q (Stone, IAEA, INDC(NDS)-0833, 2021). A site's number counts its element's sites in the structure's order.", "Spin–orbit coupling is left out, which can move the gradients at and beside Ta. In our tests it moved some heavy elements' by next to nothing, and Bi's in Bi₂Se₃ by over half."], "caution": "Some of these results are doubtful; see the notes after them.", "structure": {"cell": {"a": 3.884, "b": 11.272, "c": 3.99}, "sites": [["Ta", "2a", 0, 0, 0], ["Zn", "2c", 0.5, 0, 0.5], ["Zn", "4i", 0, 0.3232, 0], ["Zn", "4j", 0, 0.1628, 0.5]], "relaxed_in": "r²SCAN", "starting_structure": "a calculated one from the Alexandria database"}, "values": {"sites": {"Ta": {"Vzz_1e21_V_per_m2": 4.15, "asymmetry": 0.85, "isotope": "181Ta", "quadrupole_coupling_size_MHz": 318, "highest_NQR_line_MHz": 62.8}, "Zn1": {"Vzz_1e21_V_per_m2": 6.69, "asymmetry": 0.14, "Vzz_axis": "along b", "isotope": "67Zn", "quadrupole_coupling_size_MHz": 19.7, "highest_NQR_line_MHz": 5.9}, "Zn2": {"Vzz_1e21_V_per_m2": 3.32, "asymmetry": 0.36, "Vzz_axis": "along c", "isotope": "67Zn", "quadrupole_coupling_size_MHz": 9.78, "highest_NQR_line_MHz": 2.86}, "Zn3": {"Vzz_1e21_V_per_m2": 3.93, "asymmetry": 0.72, "Vzz_axis": "along a", "isotope": "67Zn", "quadrupole_coupling_size_MHz": 11.6, "highest_NQR_line_MHz": 3.21}}}, "ground_state": {"method": "r²SCAN", "program": "dft", "energy_above_hull_meV_per_atom": 60, "magnetic_order": "none"}, "notes_on_the_results": {"notes": ["At Ta, a coarser mesh of k-points may change the gradient by up to a quarter, or by 0.04 × 10²¹ V/m² where it is small.", "Where the asymmetry is near 1, Vzz's sign and axis say little."]}, "run_times": {"this_property": ["r²SCAN single point with electric field gradients (6 atoms, 4,500 k-points): 20 s on 16 vCPUs (AMD EPYC).", "r²SCAN single point with electric field gradients (6 atoms, 2,112 k-points): 33 s on 4 vCPUs (AMD EPYC).", "Together these used 7.5 vCPU-minutes."]}}